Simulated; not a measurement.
{"material": "amorphous SiO₂/largely crystalline HfO₂ with an oxide layer of 75% Ti and 25% Te", "family": "dipole layers between amorphous silica and largely crystalline hafnia", "design": {"dopant": "Ti", "codopant": "Te", "share": 25}, "added_cations_1e14_per_cm2": {"Te": 1.81, "Ti": 5.44}, "method": "Learned potentials made this structure. NEP89 quenched the two films, and PET-MAD relaxed them, and then, with every mass set to 25 u, melted the middle of the stack at 5000 K, held it at 3200 K for 4.5 ps, cooled it to 1400 K in 9 ps and then to 100 K, and relaxed it. r²SCAN at 500 eV (PAW, Γ point, dipole correction) then relaxed it for up to 12 steps, towards 0.12 eV/Å. Atoms tagged 0 stayed where the potentials put them, and those tagged 2 moved as one body. The undoped stacks' and crystalline oxides' values were calculated beforehand in the DFT code, with the same PAW files. A threshold shift is the vacuum step of a blank, which is the same stack with a layer of HfO₂, less this stack's.", "check_against_measurements": "This method missed its check: for six elements, differences between mean shifts were 0.32 V off, where 0.25 was allowed and predicting no change gives 0.44. That supports a large change's direction, and not its size. The other quantities are unchecked. No measured shift was compared for Te. Measured with Ti alone, in other stacks: about +0.25 V for 1 nm of its oxide (Maeng et al., Applied Physics Letters 96, 082905, 2010).", "limits": "There is no silicon channel, gate metal or fixed charge, and the layer was put at the interface by hand. The potentials have no explicit long-range electrostatics. PET-MAD's energies favour large dipoles more than r²SCAN's do, so it probably exaggerates differences between layers. The slab's free faces can set its gap. The melt's height is fixed by an assumed volume for each oxide, which the added thickness mostly repeats.", "note": "This is one small glass. Its step scatters from glass to glass by 0.6 to 1.2 V, depending on the layer, so only the mean of many is a prediction. A state's shares are as the DFT code divides it among the atoms, and another division would give other shares.", "zero_of_the_shifts": "The blank only adds HfO₂ to HfO₂, which should shift nothing, yet its vacuum step lies 0.26 ± 0.05 V from that of the stack with no layer, for an unknown cause. So the zero of these shifts is unsure by about that much, and those from the blank were mostly more negative than the measured ones.", "threshold_shift_of_all_cells_V": {"mean": -0.373, "standard_error": 0.063, "cells": 126, "mean_from_the_stack_with_no_layer": -0.104}, "r2SCAN": {"vacuum_step_hafnia_less_silica_eV": -0.876, "slab_gap_eV": 2.322, "highest_filled_state_shares": {"O": 0.96, "Si": 0.0, "Hf": 0.04, "Ti": 0.0, "Te": 0.0}, "lowest_empty_state_shares": {"O": 0.19, "Si": 0.0, "Hf": 0.01, "Ti": 0.77, "Te": 0.03}, "threshold_shift_V": -1.048, "largest_force_left_eV_per_angstrom": 0.085, "dopants": {"Te": {"effective_coordination_number": 3.38, "oxygen_bond_angstrom": 1.926, "share_of_its_oxygens_on_Si": 0.14, "share_of_its_oxygens_on_Hf": 0.43}, "Ti": {"effective_coordination_number": 4.19, "oxygen_bond_angstrom": 1.869, "share_of_its_oxygens_on_Si": 0.24, "share_of_its_oxygens_on_Hf": 0.48}}, "Si_O_Si_bridges": 45, "oxygens_on_one_Si": 6, "O_O_bonds": 0}, "structure_from_the_learned_potentials": {"cell_angstrom": [10.5, 10.5, 29.0], "elements": "O O O O O Si O Si O O O O Si O Si O Si O Si O O O O Si O Si Si Si O Si O O O Si O Si Si O Si Si O O Si O O Si O Si O O O O O O O Si Si O O O O Si O O O O O O Si O O Si O O O O Hf O Hf Hf Hf Hf O O O O O O O Hf O O O O O O Hf O Hf Hf O O O O O O Hf O O O O Hf O Hf O O O Hf O Hf O O O O Hf O O O O O Hf Hf Hf O O Hf Hf O O Hf O Hf Hf Hf O Ti O O O O O O O Te Te Ti O O O O Ti Ti Ti O O O O Ti", "tags": "111010001010100110011111111010010001111111010010001100111010000001000010112111222221212221211121221211112122112121212222221122122212111112112112111111111111111111111111", "positions_angstrom": [[4.551, 1.704, 10.316], [2.49, 7.803, 9.868], [5.26, 4.975, 12.03], [7.817, 4.798, 7.911], [10.023, 4.154, 12.296], [1.522, 1.25, 6.16], [5.402, 3.393, 7.654], [4.64, 0.647, 6.291], [5.522, 10.252, 12.53], [2.52, 8.545, 5.34], [4.065, 4.768, 9.677], [1.077, 5.396, 6.641], [4.47, 0.389, 9.348], [9.558, 6.74, 7.872], [8.636, 4.002, 6.755], [9.393, 0.936, 9.02], [2.445, 7.676, 11.474], [3.071, 0.876, 6.046], [10.462, 2.067, 8.513], [3.462, 8.629, 12.32], [8.73, 2.431, 11.01], [7.55, 6.638, 9.722], [5.154, 2.401, 12.992], [9.04, 5.085, 13.234], [7.634, 4.388, 13.772], [10.128, 9.013, 11.806], [3.947, 10.062, 12.876], [1.106, 8.886, 6.057], [10.11, 5.617, 14.35], [4.436, 5.568, 5.659], [0.708, 10.421, 5.597], [0.465, 2.872, 9.861], [4.964, 9.688, 5.658], [10.241, 6.297, 6.453], [1.336, 2.779, 5.554], [6.361, 9.685, 11.257], [3.812, 4.893, 11.272], [7.612, 0.121, 10.92], [4.01, 2.116, 11.817], [8.979, 0.88, 10.589], [2.838, 6.122, 11.726], [9.475, 4.943, 9.901], [2.011, 4.146, 6.187], [10.188, 0.077, 11.378], [1.316, 8.785, 7.684], [4.153, 4.334, 8.139], [3.127, 0.819, 12.26], [5.995, 3.208, 6.13], [0.04, 7.7, 5.675], [4.352, 5.691, 7.28], [1.015, 8.213, 12.045], [9.424, 0.767, 20.11], [7.597, 3.036, 6.024], [9.241, 5.176, 5.785], [2.982, 10.251, 9.214], [9.825, 3.632, 10.783], [8.013, 7.279, 11.132], [9.753, 3.099, 7.496], [6.78, 8.185, 11.635], [5.626, 4.54, 5.265], [3.855, 8.33, 7.579], [4.02, 8.399, 5.949], [4.667, 7.1, 5.213], [5.421, 1.825, 5.526], [1.115, 1.322, 7.705], [5.374, 9.704, 9.988], [2.792, 3.655, 7.54], [5.012, 0.698, 7.875], [2.661, 8.774, 8.601], [3.067, 4.83, 5.145], [3.134, 3.473, 11.711], [8.626, 5.834, 8.84], [3.962, 8.934, 18.302], [7.499, 0.535, 18.414], [2.294, 2.008, 23.854], [5.895, 5.752, 16.524], [4.074, 7.38, 19.685], [7.427, 5.791, 18.46], [7.544, 8.406, 23.427], [2.292, 5.819, 22.332], [0.543, 8.407, 23.43], [0.544, 3.155, 23.429], [7.544, 6.932, 22.039], [0.905, 7.816, 15.588], [0.543, 9.657, 21.845], [8.465, 6.27, 12.284], [0.544, 1.684, 22.039], [5.795, 7.261, 23.853], [0.544, 4.407, 21.846], [5.982, 3.862, 17.389], [9.291, 9.7, 23.8], [0.553, 9.013, 18.435], [5.933, 3.281, 19.406], [2.343, 3.368, 19.892], [9.292, 2.008, 23.853], [9.173, 8.44, 20.02], [4.044, 8.405, 23.43], [7.542, 1.683, 22.039], [5.583, 10.203, 18.537], [5.793, 5.819, 22.331], [5.776, 0.941, 20.244], [3.992, 3.715, 17.94], [3.973, 0.977, 18.441], [3.696, 6.352, 17.948], [2.293, 7.259, 23.855], [5.682, 6.19, 20.29], [5.792, 0.57, 22.328], [9.293, 7.259, 23.854], [3.54, 7.591, 15.275], [2.294, 6.003, 20.133], [4.041, 4.405, 21.848], [0.535, 7.457, 19.805], [7.543, 9.656, 21.843], [2.268, 4.848, 18.414], [4.041, 9.655, 21.846], [5.716, 10.332, 16.499], [2.291, 9.7, 23.803], [2.293, 0.57, 22.33], [0.544, 6.934, 22.04], [9.293, 0.571, 22.328], [5.793, 2.01, 23.854], [5.793, 4.451, 23.805], [2.319, 8.448, 20.134], [9.281, 3.262, 20.026], [7.543, 3.155, 23.43], [4.044, 1.683, 22.04], [2.219, 10.208, 16.686], [4.043, 6.932, 22.043], [7.541, 4.406, 21.846], [2.29, 4.45, 23.806], [7.613, 2.119, 19.685], [9.294, 5.82, 22.33], [7.444, 7.253, 19.842], [1.017, 10.274, 14.557], [0.909, 1.117, 18.203], [2.334, 10.032, 18.824], [4.124, 2.415, 19.791], [9.293, 4.449, 23.802], [2.222, 0.889, 20.304], [9.212, 9.882, 18.604], [5.794, 9.701, 23.802], [0.6, 2.323, 19.82], [9.288, 4.748, 18.55], [4.043, 3.155, 23.43], [5.876, 2.498, 15.828], [3.893, 6.04, 15.998], [9.648, 0.253, 16.629], [7.91, 3.27, 17.89], [9.293, 8.196, 10.693], [2.093, 5.285, 16.195], [3.912, 10.209, 14.489], [4.537, 4.857, 14.649], [0.541, 6.237, 18.131], [8.611, 9.249, 14.883], [0.801, 1.012, 16.189], [7.517, 6.764, 16.736], [9.15, 8.895, 13.107], [9.365, 5.989, 20.188], [5.937, 8.579, 19.695], [0.516, 3.697, 18.182], [2.287, 9.072, 15.244], [5.726, 0.79, 15.099], [0.417, 6.141, 15.936], [7.448, 7.744, 15.084], [7.874, 8.281, 17.785], [7.4, 0.151, 14.451], [9.082, 5.807, 16.612], [5.764, 4.12, 13.566]]}, "structure_after_r2SCAN": {"cell_angstrom": [10.5, 10.5, 29.0], "elements": "O O O O O Si O Si O O O O Si O Si O Si O Si O O O O Si O Si Si Si O Si O O O Si O Si Si O Si Si O O Si O O Si O Si O O O O O O O Si Si O O O O Si O O O O O O Si O O Si O O O O Hf O Hf Hf Hf Hf O O O O O O O Hf O O O O O O Hf O Hf Hf O O O O O O Hf O O O O Hf O Hf O O O Hf O Hf O O O O Hf O O O O O Hf Hf Hf O O Hf Hf O O Hf O Hf Hf Hf O Ti O O O O O O O Te Te Ti O O O O Ti Ti Ti O O O O Ti", "tags": "111010001010100110011111111010010001111111010010001100111010000001000010112111222221212221211121221211112122112121212222221122122212111112112112111111111111111111111111", "positions_angstrom": [[4.491, 1.687, 10.298], [2.523, 7.812, 9.873], [5.312, 5.143, 11.968], [7.817, 4.798, 7.911], [10.142, 4.175, 12.261], [1.522, 1.25, 6.16], [5.402, 3.393, 7.654], [4.64, 0.647, 6.291], [5.594, 10.258, 12.546], [2.52, 8.545, 5.34], [4.055, 4.768, 9.674], [1.077, 5.396, 6.641], [4.471, 0.371, 9.346], [9.558, 6.74, 7.872], [8.636, 4.002, 6.755], [9.42, 0.932, 9.052], [2.488, 7.71, 11.481], [3.071, 0.876, 6.046], [10.462, 2.067, 8.513], [3.486, 8.689, 12.323], [8.791, 2.432, 11.04], [7.575, 6.634, 9.749], [5.408, 2.512, 12.735], [9.154, 5.064, 13.233], [7.768, 4.32, 13.729], [10.16, 8.991, 11.852], [4.043, 10.063, 12.978], [1.106, 8.886, 6.057], [10.208, 5.53, 14.386], [4.436, 5.568, 5.659], [0.708, 10.421, 5.597], [0.501, 2.877, 9.84], [4.964, 9.688, 5.658], [10.241, 6.297, 6.453], [1.336, 2.779, 5.554], [6.395, 9.683, 11.264], [3.848, 4.94, 11.272], [7.635, 0.124, 10.912], [4.1, 2.15, 11.819], [9.014, 0.874, 10.625], [2.868, 6.156, 11.737], [9.484, 4.929, 9.882], [2.011, 4.146, 6.187], [10.199, 0.063, 11.439], [1.316, 8.785, 7.684], [4.153, 4.334, 8.139], [3.273, 0.906, 12.478], [5.995, 3.208, 6.13], [0.04, 7.7, 5.675], [4.352, 5.691, 7.28], [1.05, 8.196, 12.044], [9.562, 0.222, 20.18], [7.597, 3.036, 6.024], [9.241, 5.176, 5.785], [2.981, 10.247, 9.212], [9.874, 3.635, 10.769], [8.059, 7.272, 11.156], [9.753, 3.099, 7.496], [6.828, 8.186, 11.653], [5.626, 4.54, 5.265], [3.855, 8.33, 7.579], [4.02, 8.399, 5.949], [4.667, 7.1, 5.213], [5.421, 1.825, 5.526], [1.115, 1.322, 7.705], [5.391, 9.705, 10.002], [2.792, 3.655, 7.54], [5.012, 0.698, 7.875], [2.661, 8.774, 8.601], [3.067, 4.83, 5.145], [3.217, 3.513, 11.756], [8.626, 5.834, 8.84], [4.085, 8.411, 18.451], [7.624, -0.031, 18.497], [2.432, 1.449, 23.94], [6.021, 5.24, 16.571], [4.199, 6.848, 19.787], [7.525, 5.189, 18.498], [7.682, 7.846, 23.513], [2.43, 5.26, 22.418], [0.681, 7.848, 23.516], [0.682, 2.596, 23.515], [7.682, 6.373, 22.125], [1.051, 7.441, 15.821], [0.681, 9.098, 21.931], [8.544, 6.261, 12.3], [0.682, 1.125, 22.125], [5.933, 6.701, 23.939], [0.682, 3.848, 21.932], [6.132, 3.389, 17.581], [9.429, 9.14, 23.886], [0.679, 8.522, 18.561], [6.086, 2.745, 19.549], [2.476, 2.858, 19.982], [9.43, 1.449, 23.939], [9.282, 7.894, 20.115], [4.182, 7.846, 23.516], [7.68, 1.124, 22.125], [5.707, 9.659, 18.683], [5.931, 5.26, 22.417], [5.928, 0.412, 20.347], [4.138, 3.223, 18.094], [4.114, 0.456, 18.55], [3.832, 5.856, 18.008], [2.431, 6.7, 23.941], [5.814, 5.632, 20.366], [5.93, 0.011, 22.415], [9.431, 6.699, 23.94], [3.707, 7.197, 15.324], [2.431, 5.473, 20.21], [4.179, 3.846, 21.934], [0.667, 6.943, 19.898], [7.681, 9.097, 21.929], [2.416, 4.339, 18.493], [4.179, 9.096, 21.932], [5.834, 9.538, 16.666], [2.429, 9.141, 23.889], [2.431, 0.011, 22.416], [0.682, 6.374, 22.126], [9.431, 0.012, 22.414], [5.931, 1.45, 23.94], [5.931, 3.892, 23.891], [2.44, 7.92, 20.235], [9.421, 2.726, 20.117], [7.681, 2.596, 23.516], [4.182, 1.124, 22.126], [2.391, 9.749, 16.783], [4.181, 6.373, 22.129], [7.679, 3.847, 21.932], [2.428, 3.891, 23.892], [7.765, 1.557, 19.776], [9.432, 5.26, 22.416], [7.577, 6.65, 19.91], [1.224, 9.837, 14.619], [1.103, 0.643, 18.298], [2.464, 9.519, 18.924], [4.254, 1.892, 19.902], [9.431, 3.89, 23.889], [2.362, 0.369, 20.403], [9.318, 9.317, 18.7], [5.932, 9.142, 23.888], [0.75, 1.815, 19.938], [9.416, 4.18, 18.621], [4.181, 2.596, 23.516], [5.926, 1.848, 16.217], [4.025, 5.622, 16.035], [9.825, -0.241, 16.734], [8.053, 2.7, 17.996], [9.324, 8.202, 10.715], [2.217, 4.846, 16.226], [4.092, 9.982, 14.595], [4.661, 4.559, 14.608], [0.69, 5.764, 18.187], [8.719, 8.778, 14.985], [0.957, 0.548, 16.322], [7.663, 6.208, 16.765], [9.223, 8.82, 13.17], [9.491, 5.44, 20.247], [6.106, 8.011, 19.772], [0.664, 3.195, 18.265], [2.405, 8.633, 15.328], [5.824, 0.205, 15.43], [0.561, 5.746, 16.059], [7.624, 7.224, 15.117], [8.062, 7.673, 17.847], [7.457, -0.364, 14.663], [9.232, 5.226, 16.676], [5.913, 4.158, 13.383]]}, "run_times": ["melt and quench of 2 cells with the learned potential PET-MAD, 64 runs (168 atoms): 2,744 to 5,994 s each on 4 vCPUs (AMD EPYC, Intel Xeon).", "r²SCAN relaxation, 128 runs (168 atoms): 97 to 1,153 s each on 16 vCPUs (AMD EPYC, Intel Xeon).", "HSE06 single point, 4 runs (168 atoms): 422 to 689 s each on 16 vCPUs (AMD EPYC, Intel Xeon)."]}